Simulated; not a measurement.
{"formula": "NaNp2Cl8", "space_group": "P-1", "property": "magnetic ground state among collinear orders", "method": {"name": "r²SCAN+rVV10", "program": "dft", "known_error": "On compounds of Ce, Yb and the actinides in our tests, it told rightly whether a magnet has a net moment or is an antiferromagnet in 29 of 41, and gave moments to 30 of 43 that have no magnetic order."}, "notes": ["The moments are spins alone, and a site's is that within a sphere whose radius is about 0.4 of its atom's shortest bond.", "The values with spin–orbit coupling rest on a further run, with no atom moved and the spins started along c. All the others leave it out. A small change in an actinide's spin doesn't show that the coupling matters little.", "A partly filled 5f shell has several states in r²SCAN, and a calculation can end in one that is up to 0.1 eV per atom above the lowest, with another gap and another ranking of the magnetic orders. An order of the 5f electrons can distort a crystal far more here than it really does: in our tests it strained a cubic one by 3.5%.", "The moments on neptunium are the spins alone, without the orbital moment, which opposes the spin and is usually as large or larger. The real moments on neptunium, and their order, may be quite different, or they may vanish.", "r²SCAN puts the filled 5f levels of neptunium too high and the empty ones too low, so the real gap may be much wider than r²SCAN's, as it was by 1.5 to 2 eV in our tests of three dioxides."], "caution": "Some of these results are doubtful; see the notes after them.", "values": {"magnetic_order": "ferromagnetic", "kind_of_order_is_decided_in_this_method": false, "net_moment_μB_per_formula_unit": 7.0, "magnetisation_T": 0.27, "site_moments_μB": {"Np": 3.23}, "with_spin_orbit": {"sizes_of_spin_moments_μB": {"Np": 3.09}, "net_spin_moment_μB_per_formula_unit": 6.74}, "without_it_on_the_same_k_points": {"sizes_of_spin_moments_μB": {"Np": 3.23}, "net_spin_moment_μB_per_formula_unit": 7.0}, "list_of_orders_from_another_structure_or_filling": [{"order": "parallel spins", "energy_meV_per_magnetic_atom": 0}, {"order": "spins opposed in none of the Np–Np pairs at 4.29 Å, none at 4.46 Å and half at 6.59 Å", "energy_meV_per_magnetic_atom": 0.2}, {"order": "spins opposed in all of the Np–Np pairs at 4.29 Å, none at 4.46 Å and half at 6.59 Å", "energy_meV_per_magnetic_atom": 2.8}, {"order": "spins opposed in all of the Np–Np pairs at 4.29 Å, none at 4.46 Å and all at 6.59 Å", "energy_meV_per_magnetic_atom": 2.9}]}, "structure": {"cell": {"a": 6.719, "b": 6.854, "c": 7.004, "alpha": 77.52, "beta": 76.43, "gamma": 83.24}, "sites": [["Na", "1a", 0, 0, 0], ["Np", "2i", 0.308, 0.4474, 0.3138], ["Cl", "2i", 0.0694, 0.3471, 0.6991], ["Cl", "2i", 0.1234, 0.1633, 0.2557], ["Cl", "2i", 0.3739, 0.722, 0.9589], ["Cl", "2i", 0.4183, 0.7477, 0.4596]], "relaxed_in": "r²SCAN+rVV10", "starting_structure": "a calculated one from the Open Quantum Materials Database"}, "ground_state": {"method": "r²SCAN+rVV10", "program": "dft", "energy_above_hull_meV_per_atom": 44}, "notes_on_the_results": {"notes": ["By their coarse meshes of k-points, the list's energies can be several meV off.", "The runs in the list of orders had another structure, spin state or filling of the orbitals than the ground state, so their energies don't measure the coupling of its spins.", "The crystal's relaxation began in space group C2/m with 11 atoms in the primitive cell, and didn't keep that symmetry.", "The magnetic order is undecided, since the lowest states are too close to rank with confidence. One of them has opposed spins and no net moment, and the values are for another.", "This is the lowest state found from 20 collinear starts. The list's distances and energies, per Np, are from rougher runs with fewer k-points, on one structure from earlier in the search, far from the final one. With the two compared states relaxed and with the full k-points, the best other state (spins opposed in none of the pairs at 4.29 Å, half at 4.46 Å and half at 6.59 Å) lies 1.0 meV per Np higher. The list leaves out further states, from +3.0 up.", "Parallel spins gain 33 meV per Np by a distortion that changes the crystal's symmetry, to which an opposed order led, and the comparison allows for that. Much of that gain may come from another filling of the f orbitals, and not from the atoms' moves."]}}